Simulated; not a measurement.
{"formula": "Ca4P2O", "space_group": "I4/mmm", "property": "Seebeck coefficient against doping and temperature", "of": {"carriers": "electrons"}, "method": {"name": "Boltzmann equation at a constant relaxation time, on HSE06's bands with spin–orbit coupling, as our own script fitted them to its levels and r²SCAN's", "program": "The DFT code and BoltzTraP2 26.3.1"}, "notes": ["BoltzTraP2 interpolated the bands from 94 k-points that symmetry leaves distinct, and misses further points near the edges by about 2 meV.", "Each mass is that of one parabolic band with as many electrons and the same conductivity or Seebeck coefficient.", "The values without an axis are for grains of all orientations side by side.", "While one sign of carrier conducts, the coefficient depends on how the relaxation time changes with energy, and not on its length. The second set of values has scattering in proportion to the density of states, which in doped crystals missed measurements by more, nearly always falling short, and sometimes had the wrong sign.", "The highest power factor is sought among the dopings of 10¹⁷ to 10²¹ per cm³ that give the coefficient the carriers' own sign, and leave the Fermi level within 0.5 eV of the gap.", "Doping only moves the Fermi level in the static crystal's bands, which is crude at 10²¹ per cm³. Phonon drag and polarons are left out, and whether the crystal can be so doped or so heated isn't calculated.", "The remaining notes are on the crystal's structure and ground state.", "The gap in r²SCAN is typically 20 to 30% too narrow, by our tests."], "caution": "Some of these results are doubtful; see the notes after them.", "values": {"net_doping_per_cm3": [1e+18, 1e+19, 1e+20, 1e+21], "seebeck_coefficient_microvolt_per_K": {"300 K": [-368, -180, -55, null], "600 K": [-459, -265, -103, null], "900 K": [-515, -319, -144, null]}, "seebeck_coefficient_with_scattering_by_density_of_states_microvolt_per_K": {"300 K": [-317, -136, -26, null], "600 K": [-403, -210, -55, null], "900 K": [-454, -258, -84, null]}, "seebeck_coefficient_by_axis_microvolt_per_K": {"a": {"300 K": [-367, -180, -54, null], "600 K": [-458, -264, -102, null], "900 K": [-515, -320, -145, null]}, "c": {"300 K": [-370, -183, -58, null], "600 K": [-463, -269, -104, null], "900 K": [-514, -318, -136, null]}}, "conductivity_over_relaxation_time_1e18_per_ohm_m_s": {"300 K": [0.085, 0.83, 7.0, null], "600 K": [0.077, 0.76, 6.6, null], "900 K": [0.07, 0.69, 6.1, null]}, "conductivity_over_relaxation_time_by_axis_1e18_per_ohm_m_s": {"a": {"300 K": [0.11, 1.1, 9.2, null], "600 K": [0.1, 1.0, 8.8, null], "900 K": [0.093, 0.91, 8.1, null]}, "c": {"300 K": [0.029, 0.28, 2.5, null], "600 K": [0.027, 0.27, 2.4, null], "900 K": [0.024, 0.24, 2.2, null]}}, "fermi_level_above_the_conduction_band_bottom_eV": {"300 K": [-0.04, 0.03, 0.19, null], "600 K": [-0.15, -0.02, 0.17, null], "900 K": [-0.28, -0.09, 0.14, null]}, "conductivity_mass_in_electron_masses": {"300 K": [0.33, 0.34, 0.4, null], "600 K": [0.36, 0.37, 0.42, null], "900 K": [0.4, 0.41, 0.46, null]}, "seebeck_mass_in_electron_masses": {"300 K": [0.37, 0.37, 0.4, null], "600 K": [0.38, 0.38, 0.4, null], "900 K": [0.39, 0.4, 0.41, null]}, "highest_power_factor_over_relaxation_time_1e10_W_per_m_K2_s": {"300 K": 2.8, "600 K": 7.4, "900 K": 13}, "doping_at_that_power_factor_per_cm3": {"300 K": 2e+19, "600 K": 5e+19, "900 K": 1e+20}, "seebeck_coefficient_at_that_power_factor_microvolt_per_K": {"300 K": -139, "600 K": -139, "900 K": -146}, "gap_of_these_bands_eV": 2.04}, "structure": {"cell": {"a": 4.486, "c": 15.042}, "sites": [["Ca", "4c", 0, 0.5, 0], ["Ca", "4e", 0, 0, 0.1732], ["P", "4e", 0, 0, 0.3638], ["O", "2a", 0, 0, 0]], "relaxed_in": "r²SCAN", "starting_structure": "a calculated one from the Materials Project"}, "ground_state": {"method": "r²SCAN", "program": "dft", "energy_above_hull_meV_per_atom": 0, "magnetic_order": "none"}, "notes_on_the_results": {"notes": ["The bands are r²SCAN's, corrected by a fit to HSE06's own levels at 43 k-points. Near the edges the fit misses a point that is left out of it by about 5 meV, on average.", "The bands have a gap of 2.04 eV, against a gap of 1.61 eV in r²SCAN with spin–orbit coupling.", "Within 0.3 eV of their bottom, the conduction bands have minima at the zone-boundary point k = (0, 0, 1) (one valley). Here k is in the reciprocal axes of the conventional cell. Valleys with a barrier of under 15 meV between them count as one.", "A null Seebeck coefficient at one doping is where the Fermi level would lie over 0.5 eV beyond the gap, which wasn't calculated."], "on_the_method": {"known_error": "In our only tests with gaps over 1 eV in r²SCAN, on three oxides and TiCoSb, whose gaps reach 2.2 eV, it fell short of all 14 measured coefficients, typically by a third."}}, "run_times": {"this_property": ["r²SCAN+SOC single point with band energies, 3 runs (7 atoms, 75 k-points): from 8 s (bands at 37 k-points) to 14 s (bands at 51 k-points) on 16 vCPUs (AMD EPYC), summing to 33 s.", "r²SCAN+SOC single point with band energies, 2 runs (7 atoms, 75 k-points): 12 s (bands at 12 k-points) and 12 s (bands at 4 k-points) on 4 vCPUs.", "Gaussian-process model of a hybrid's correction to the bands, 3 runs: 1 s each on 4 vCPUs (AMD EPYC), summing to 3 s.", "HSE06+SOC single point with band energies, 2 runs (7 atoms, 75 k-points, light settings): 58 s (bands at 18 k-points) and 75 s (bands at 13 k-points) on 16 vCPUs (AMD EPYC).", "BoltzTraP2, band interpolation and Boltzmann transport (7 atoms, 8 bands, 94 irreducible k-points): 4 s on 4 vCPUs (AMD EPYC).", "BoltzTraP2, band interpolation and search for valleys (7 atoms, 8 bands, 94 irreducible k-points): 2 s on 4 vCPUs (AMD EPYC).", "Together these used 46 vCPU-minutes."]}}